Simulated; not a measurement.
{"material": "amorphous Zr₁O₁.₂₂N₀.₅₂ on 4H-SiC", "family": "amorphous insulators on GaN and silicon carbide", "design": {"channel": "4H-SiC", "host": "Zr", "guest": "Zr", "share": 0.3, "nitrogen": 0.3}, "what": "one cell of amorphous Zr₁O₁.₂₂N₀.₅₂", "formula": "Zr38N20O46", "method": "Quenched from the melt with the learned potential PET-MAD, which also gave the vibrations, and relaxed with its cell in r²SCAN (our DFT code). The gap with vibrations is from one snapshot, so its difference from the gap at rest is noisy. A gap is at Γ. It passes over one filled level for every 20 anions, and up to as many empty ones that are spread over fewer than ten atoms. The optical permittivity is from r²SCAN in VASP.", "check_against_measurements": {"summary": "Barriers for holes were compared with 18 photoemission values from three groups, mostly of simple oxides on GaN. A change of insulator within one group's values was 0.63 eV off, against 1.03 eV for predicting no change, but among the metal oxides alone it was hardly better than predicting no change. Barriers for electrons failed the same check (1.6 eV off, no better than no change), and oxynitrides, the interface's own dipole and the other properties are unchecked.", "properties": {"barrier for holes": {"bar": "missed, with an error in a change of 0.63 eV, where 0.5 was allowed and predicting no change gives 1.03", "least_change_taken_as_resolved": "0.65 eV"}}, "failed": {"barrier for electrons": "an error in a change of 1.63 eV, against a bar of 0.50 and 1.60 for predicting no change"}}, "known_limit": "Against 12 measured cases on GaN and SiC, ten of this method's conduction edges were within about 0.8 eV, as often high as low. MgO's was about 3 eV too low, and that of an oxide of Al and Ti 1.5 eV too high. So a change in the barrier for electrons between insulators was no better than predicting none.", "caveats": ["By our own rule, a cell is partly crystallised if its cations' strongest Bragg peak is over half a perfect crystal's. Glassy ones have 0.15 to 0.4 of it, and some lie between.", "The hybrid's gaps of these glasses can miss those of real films by about 2 eV either way. Silica's is 9.9 eV against a measured 8.9 (Afanas'ev and Stesmans, 2000), and MgO's barriers on GaN are 2.3 eV for holes and 0.1 for electrons, against a measured 1.2 and 2.8 (Supardan and colleagues, 2019)."], "quench_ps": 13.8, "partly_crystallised": true, "density_g_cm3": 5.813, "optical_permittivity_zz": 5.849, "gap_ev": {"r2scan": 3.239, "hse06": 4.074, "dielectric_dependent_pbe0": 4.194, "dielectric_dependent_pbe0_with_vibrations": 3.95}, "cations": {"Zr": {"anions_around": 6.789, "median_bond_angstrom": 2.186}}, "largest_force_left_ev_angstrom": 0.028, "structure_from_learned_potential": {"lattice_angstrom": [[10.886, 0.0, 0.0], [0.0, 10.886, 0.0], [0.0, 0.0, 10.886]], "sites_fractional": [["Zr", 0.2287, 0.0114, 0.7177], ["Zr", 0.0199, 0.4789, 0.4198], ["O", 0.4505, 0.53, 0.675], ["O", 0.2469, 0.4453, 0.9984], ["O", 0.2236, 0.6298, 0.7141], ["O", 0.0827, 0.1308, 0.6214], ["N", 0.0736, 0.7436, 0.9693], ["Zr", 0.6935, 0.6671, 0.9836], ["O", 0.0785, 0.3043, 0.3287], ["Zr", 0.602, 0.6048, 0.5281], ["Zr", 0.4852, 0.0012, 0.9017], ["O", 0.4281, 0.7149, 0.3701], ["Zr", 0.0928, 0.7402, 0.5633], ["Zr", 0.8837, 0.2393, 0.2638], ["Zr", 0.1813, 0.2132, 0.4689], ["Zr", 0.786, 0.9622, 0.1382], ["O", 0.5783, 0.2979, 0.6776], ["O", 0.7562, 0.9603, 0.4955], ["O", 0.3536, 0.7026, 0.1393], ["N", 0.9843, 0.2799, 0.1115], ["O", 0.0954, 0.0002, 0.8426], ["Zr", 0.1323, 0.3892, 0.1443], ["Zr", 0.6501, 0.8885, 0.6598], ["N", 0.4728, 0.1782, 0.2544], ["Zr", 0.6096, 0.2269, 0.1002], ["O", 0.8036, 0.7551, 0.8601], ["N", 0.3198, 0.4629, 0.2336], ["Zr", 0.7848, 0.1217, 0.8541], ["Zr", 0.0661, 0.9397, 0.2834], ["O", 0.4167, 0.925, 0.0748], ["O", 0.4883, 0.7528, 0.6052], ["N", 0.7607, 0.5166, 0.8791], ["O", 0.4249, 0.9446, 0.3115], ["O", 0.8393, 0.2337, 0.668], ["Zr", 0.1358, 0.559, 0.8844], ["O", 0.8084, 0.6035, 0.1232], ["Zr", 0.69, 0.4981, 0.2504], ["Zr", 0.2449, 0.814, 0.0248], ["O", 0.8395, 0.9785, 0.7254], ["O", 0.5707, 0.6219, 0.1442], ["N", 0.1012, 0.3713, 0.5566], ["N", 0.7154, 0.4908, 0.6337], ["Zr", 0.037, 0.1168, 0.0323], ["Zr", 0.9073, 0.0496, 0.5601], ["O", 0.3065, 0.6493, 0.929], ["N", 0.7378, 0.7348, 0.5974], ["O", 0.6568, 0.8307, 0.0719], ["Zr", 0.2615, 0.4729, 0.6114], ["O", 0.1473, 0.7745, 0.2226], ["O", 0.6088, 0.0635, 0.7594], ["N", 0.1946, 0.5962, 0.4767], ["O", 0.1692, 0.9728, 0.099], ["O", 0.9455, 0.6478, 0.4793], ["Zr", 0.0123, 0.3071, 0.72], ["O", 0.3199, 0.8785, 0.8484], ["Zr", 0.3148, 0.2713, 0.9176], ["Zr", 0.6052, 0.4323, 0.8037], ["O", 0.9921, 0.7434, 0.7132], ["N", 0.3642, 0.1198, 0.7919], ["N", 0.5886, 0.4442, 0.41], ["Zr", 0.3919, 0.865, 0.4833], ["N", 0.9487, 0.0602, 0.2076], ["N", 0.2173, 0.2112, 0.0679], ["Zr", 0.9615, 0.8659, 0.8608], ["O", 0.4437, 0.156, 0.0142], ["O", 0.7132, 0.1192, 0.2287], ["O", 0.4596, 0.3869, 0.9264], ["O", 0.8574, 0.183, 0.4459], ["O", 0.6921, 0.2831, 0.9166], ["Zr", 0.4153, 0.5228, 0.0646], ["Zr", 0.8368, 0.6118, 0.7259], ["Zr", 0.4823, 0.1468, 0.6305], ["Zr", 0.9898, 0.6614, 0.1323], ["O", 0.9884, 0.4914, 0.7573], ["N", 0.5255, 0.9786, 0.5415], ["O", 0.3106, 0.092, 0.5536], ["O", 0.3354, 0.3273, 0.4903], ["N", 0.076, 0.546, 0.2533], ["N", 0.0031, 0.8989, 0.4682], ["O", 0.5511, 0.8364, 0.8189], ["O", 0.1982, 0.0763, 0.3246], ["N", 0.8826, 0.993, 0.976], ["Zr", 0.7229, 0.3272, 0.529], ["Zr", 0.5163, 0.8006, 0.2007], ["Zr", 0.2552, 0.6273, 0.2981], ["Zr", 0.3268, 0.0845, 0.1654], ["N", 0.0164, 0.5027, 0.0179], ["O", 0.5358, 0.3993, 0.1584], ["O", 0.8993, 0.818, 0.2318], ["O", 0.2419, 0.8602, 0.5978], ["N", 0.7599, 0.3444, 0.1541], ["O", 0.5336, 0.6054, 0.8975], ["Zr", 0.5834, 0.0519, 0.3618], ["Zr", 0.4132, 0.6978, 0.7797], ["N", 0.9485, 0.2286, 0.8847], ["O", 0.8402, 0.4123, 0.3839], ["Zr", 0.8648, 0.3808, 0.9938], ["O", 0.5926, 0.202, 0.4726], ["Zr", 0.8178, 0.7926, 0.4218], ["Zr", 0.4458, 0.3512, 0.3318], ["O", 0.6613, 0.8885, 0.2954], ["O", 0.6564, 0.0621, 0.0005], ["O", 0.7024, 0.6539, 0.3673], ["O", 0.2054, 0.3663, 0.7784]]}, "structure_after_r2scan": {"lattice_angstrom": [[10.843, 0.314, -0.352], [0.314, 10.885, 0.351], [-0.352, 0.351, 10.882]], "sites_fractional": [["Zr", 0.2416, 0.004, 0.7332], ["Zr", 0.0151, 0.482, 0.4196], ["O", 0.4443, 0.5329, 0.6506], ["O", 0.2492, 0.4397, 0.9912], ["O", 0.2233, 0.6007, 0.7221], ["O", 0.0869, 0.1168, 0.6257], ["N", 0.0739, 0.7452, 0.9881], ["Zr", 0.6744, 0.6889, 0.9548], ["O", 0.0905, 0.2838, 0.3243], ["Zr", 0.5786, 0.6199, 0.5112], ["Zr", 0.5155, 0.9952, 0.9207], ["O", 0.4051, 0.7112, 0.4061], ["Zr", 0.0926, 0.726, 0.574], ["Zr", 0.8788, 0.2455, 0.2521], ["Zr", 0.1849, 0.2042, 0.4743], ["Zr", 0.7844, 0.9786, 0.1377], ["O", 0.5756, 0.3042, 0.6712], ["O", 0.7525, 0.969, 0.5003], ["O", 0.3504, 0.7073, 0.1547], ["N", 0.9873, 0.2809, 0.1071], ["O", 0.1233, 0.9737, 0.8712], ["Zr", 0.1349, 0.3864, 0.1419], ["Zr", 0.6418, 0.8827, 0.6614], ["N", 0.4261, 0.1697, 0.2961], ["Zr", 0.6183, 0.2628, 0.0573], ["O", 0.8044, 0.7648, 0.8385], ["N", 0.3172, 0.4649, 0.2353], ["Zr", 0.7964, 0.1271, 0.8377], ["Zr", 0.063, 0.9273, 0.2947], ["O", 0.4103, 0.9238, 0.0644], ["O", 0.4864, 0.7719, 0.6216], ["N", 0.7508, 0.5367, 0.8694], ["O", 0.4437, 0.9286, 0.3031], ["O", 0.845, 0.2328, 0.6606], ["Zr", 0.1191, 0.5863, 0.8889], ["O", 0.7989, 0.6263, 0.1162], ["Zr", 0.6879, 0.504, 0.2364], ["Zr", 0.2488, 0.8281, 0.0092], ["O", 0.8691, 0.9884, 0.7249], ["O", 0.5642, 0.624, 0.1123], ["N", 0.1014, 0.3578, 0.5525], ["N", 0.7085, 0.4961, 0.6284], ["Zr", 0.042, 0.1133, 0.0401], ["Zr", 0.9099, 0.0503, 0.5533], ["O", 0.2964, 0.6566, 0.9356], ["N", 0.7245, 0.7366, 0.5789], ["O", 0.6459, 0.8495, 0.0688], ["Zr", 0.2645, 0.451, 0.616], ["O", 0.1289, 0.7605, 0.2529], ["O", 0.6254, 0.0601, 0.7471], ["N", 0.1846, 0.5845, 0.4847], ["O", 0.1726, 0.9633, 0.1258], ["O", 0.9358, 0.6392, 0.4938], ["Zr", 0.0218, 0.2954, 0.7196], ["O", 0.3374, 0.8638, 0.8416], ["Zr", 0.3257, 0.2649, 0.9267], ["Zr", 0.6008, 0.4469, 0.7855], ["O", 0.0104, 0.7164, 0.7376], ["N", 0.3824, 0.1116, 0.8056], ["N", 0.5875, 0.4598, 0.404], ["Zr", 0.3688, 0.8985, 0.4769], ["N", 0.9445, 0.0641, 0.2094], ["N", 0.2178, 0.2017, 0.0621], ["Zr", 0.9597, 0.8681, 0.864], ["O", 0.4579, 0.1498, 0.0456], ["O", 0.7016, 0.1426, 0.2164], ["O", 0.4798, 0.3749, 0.9369], ["O", 0.8598, 0.1921, 0.436], ["O", 0.7102, 0.2967, 0.8923], ["Zr", 0.4001, 0.5287, 0.0744], ["Zr", 0.8333, 0.6119, 0.7165], ["Zr", 0.4853, 0.153, 0.6307], ["Zr", 0.9799, 0.6649, 0.1379], ["O", 0.9778, 0.4706, 0.7661], ["N", 0.5203, 0.9881, 0.5332], ["O", 0.3137, 0.0749, 0.5727], ["O", 0.3443, 0.3106, 0.5092], ["N", 0.0744, 0.5335, 0.2544], ["N", 0.9907, 0.8867, 0.4755], ["O", 0.5761, 0.8403, 0.8367], ["O", 0.2122, 0.0122, 0.3714], ["N", 0.8892, 0.9903, 0.9764], ["Zr", 0.7158, 0.3401, 0.5254], ["Zr", 0.5375, 0.7929, 0.2076], ["Zr", 0.2567, 0.6274, 0.3117], ["Zr", 0.3344, 0.0709, 0.1693], ["N", 0.0149, 0.5097, 0.0174], ["O", 0.5345, 0.391, 0.1739], ["O", 0.8941, 0.8218, 0.2343], ["O", 0.2406, 0.8415, 0.6145], ["N", 0.7619, 0.3677, 0.1254], ["O", 0.5196, 0.6073, 0.8694], ["Zr", 0.5854, 0.0595, 0.3644], ["Zr", 0.3835, 0.6953, 0.7582], ["N", 0.9588, 0.2216, 0.8821], ["O", 0.836, 0.4238, 0.3667], ["Zr", 0.8784, 0.3879, 0.9693], ["O", 0.5954, 0.2121, 0.4687], ["Zr", 0.8092, 0.804, 0.4202], ["Zr", 0.4487, 0.3452, 0.3414], ["O", 0.6762, 0.9101, 0.2883], ["O", 0.6706, 0.0851, 0.9852], ["O", 0.6626, 0.6819, 0.3381], ["O", 0.216, 0.3315, 0.77]]}, "run_times": ["r²SCAN and HSE06 on the channel's crystal in our DFT code (8 atoms): 8 s on 16 vCPUs (Intel Xeon).", "melt, quench and vibrations of the glass with PET-MAD, 6 runs (104 atoms): 971 to 1,063 s each on 4 vCPUs (Intel Xeon).", "r²SCAN relaxation of the glass in our DFT code, 6 runs (104 atoms): 170 to 737 s each on 16 vCPUs (AMD EPYC, Intel Xeon).", "levels of the glass in our DFT code, once with HSE06 and twice with dielectric-dependent PBE0, 6 runs (104 atoms): 196 to 288 s each on 16 vCPUs (AMD EPYC).", "melt and quench of the insulator on the channel with PET-MAD, 10 runs (277 atoms): 1,264 to 1,665 s each on 16 vCPUs (AMD EPYC).", "r²SCAN relaxation of the stack in our DFT code, 10 runs (373 atoms): 171 to 679 s each on 16 vCPUs (AMD EPYC, Intel Xeon)."]}